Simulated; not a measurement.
{"formula": "Bi(BF4)3", "space_group": "P6_3/m", "property": "Seebeck coefficient against doping and temperature", "of": {"carriers": "electrons"}, "method": {"name": "Boltzmann equation at a constant relaxation time, on HSE06's bands with spin–orbit coupling, as our own script fitted them to its levels and r²SCAN's", "program": "The DFT code and BoltzTraP2 26.3.1", "known_error": "In our only tests with gaps over 1 eV in r²SCAN, on three oxides and TiCoSb, whose gaps reach 2.2 eV, it fell short of all 14 measured coefficients, typically by a third."}, "notes": ["BoltzTraP2 interpolated the bands from 25 k-points that symmetry leaves distinct, and misses further points near the edges by about 1 meV.", "Each mass is that of one parabolic band with as many electrons and the same conductivity or Seebeck coefficient.", "While one sign of carrier conducts, the coefficient depends on how the relaxation time changes with energy, and not on its length. The second set of values has scattering in proportion to the density of states, which in doped crystals missed measurements by more, nearly always falling short, and sometimes had the wrong sign.", "The highest power factor is sought among the dopings of 10¹⁷ to 10²¹ per cm³ that give the coefficient the carriers' own sign, and leave the Fermi level within 0.5 eV of the gap.", "Doping only moves the Fermi level in the static crystal's bands, which is crude at 10²¹ per cm³. Phonon drag and polarons are left out, and whether the crystal can be so doped or so heated isn't calculated.", "The remaining notes are on the crystal's structure and ground state.", "Without spin–orbit coupling, the gap in r²SCAN of a compound of Pb, Bi or Po can be far wider than the real one, as it is in PbTe and Bi₂Te₃.", "With spin–orbit coupling a gap in r²SCAN is usually too narrow, so it needn't be nearer the real one than the gap without."], "caution": "Some of these results are doubtful; see the notes after them.", "structure": {"cell": {"a": 8.947, "c": 5.754}, "sites": [["Bi", "2c", "1/3", "2/3", 0.25], ["B", "6h", 0.3836, 0.0923, 0.25], ["F", "6h", 0.0245, 0.4738, 0.25], ["F", "6h", 0.2123, 0.0115, 0.25], ["F", "12i", 0.2018, 0.7456, 0.5515]], "relaxed_in": "r²SCAN", "starting_structure": "a guess, made by putting other elements into another crystal's structure, and relaxing or resizing it with learned potentials"}, "values": {"net_doping_per_cm3": [1e+18, 1e+19, 1e+20, 1e+21], "seebeck_coefficient_microvolt_per_K": {"300 K": [-769, -570, -372, -167], "600 K": [-785, -586, -387, -181], "900 K": [-789, -590, -391, -184]}, "seebeck_coefficient_with_scattering_by_density_of_states_microvolt_per_K": {"300 K": [-784, -585, -386, -182], "600 K": [-792, -594, -395, -188], "900 K": [-792, -594, -395, -188]}, "seebeck_coefficient_by_axis_microvolt_per_K": {"a": {"300 K": [-737, -539, -339, -124], "600 K": [-752, -553, -354, -145], "900 K": [-762, -563, -364, -156]}, "c": {"300 K": [-770, -571, -372, -168], "600 K": [-786, -587, -388, -182], "900 K": [-789, -590, -391, -185]}}, "conductivity_over_relaxation_time_1e18_per_ohm_m_s": {"300 K": [0.0032, 0.032, 0.32, 3.1], "600 K": [0.0024, 0.024, 0.24, 2.2], "900 K": [0.0018, 0.018, 0.18, 1.6]}, "conductivity_over_relaxation_time_by_axis_1e18_per_ohm_m_s": {"a": {"300 K": [0.00011, 0.0011, 0.011, 0.096], "600 K": [6.3e-05, 0.00063, 0.0062, 0.053], "900 K": [4.1e-05, 0.00041, 0.004, 0.035]}, "c": {"300 K": [0.0095, 0.095, 0.95, 9.1], "600 K": [0.0071, 0.071, 0.71, 6.6], "900 K": [0.0053, 0.053, 0.53, 4.9]}}, "fermi_level_above_the_conduction_band_bottom_eV": {"300 K": [-0.19, -0.13, -0.07, 0.0], "600 K": [-0.41, -0.29, -0.17, -0.04], "900 K": [-0.64, -0.46, -0.28, -0.09]}, "conductivity_mass_in_electron_masses": {"300 K": [8.7, 8.7, 8.7, 9.1], "600 K": [12, 12, 12, 13], "900 K": [16, 16, 16, 17]}, "seebeck_mass_in_electron_masses": {"300 K": [8.5, 8.4, 8.3, 7.1], "600 K": [4.8, 4.8, 4.7, 4.1], "900 K": [3.3, 3.3, 3.2, 2.8]}, "highest_power_factor_over_relaxation_time_1e10_W_per_m_K2_s": {"300 K": 8.8, "600 K": 7.4, "900 K": 5.7}, "doping_at_that_power_factor_per_cm3": {"300 K": 8e+20, "600 K": 8e+20, "900 K": 8e+20}, "seebeck_coefficient_at_that_power_factor_microvolt_per_K": {"300 K": -192, "600 K": -199, "900 K": -203}, "gap_of_these_bands_eV": 6.32}, "ground_state": {"method": "r²SCAN", "program": "dft", "energy_above_hull_meV_per_atom": 0, "magnetic_order": "none"}, "notes_on_the_results": {"notes": ["The electrons are so heavy that they may hop rather than move in bands, which the calculation assumes.", "The bands are r²SCAN's, corrected by a fit to HSE06's own levels at 23 k-points. Near the edges the fit misses a point that is left out of it by about 7 meV, on average.", "The bands have a gap of 6.32 eV, against a gap of 5.14 eV in r²SCAN with spin–orbit coupling.", "Within 0.3 eV of their bottom, the conduction bands have minima at M (one valley) and at K (one valley, 0.01 eV higher). Near the valence band's top the fit misses one of HSE06's own levels by 26 meV. Valleys with a barrier of under 15 meV between them count as one.", "The values without an axis are for grains of all orientations side by side. It can conduct under 5% as well in the plane of a and b as it does at best, so the coefficient there is of little use."]}, "run_times": {"this_property": ["r²SCAN+SOC single point with band energies, 4 runs (32 atoms, 36 k-points): from 17 s (bands at 4 k-points) to 58 s (bands at 40 k-points) on 16 vCPUs (Intel Xeon), summing to 2.3 min.", "Gaussian-process model of a hybrid's correction to the bands, 3 runs: 1 s each on 4 vCPUs (AMD EPYC), summing to 3 s.", "HSE06+SOC single point with band energies, 4 runs (32 atoms, 12 k-points, light settings): from 68 s (bands at 1 k-point) to 2.9 min (bands at 6 k-points) on 32 vCPUs (Intel Xeon), summing to 8.3 min.", "BoltzTraP2, band interpolation and Boltzmann transport (32 atoms, 20 bands, 25 irreducible k-points): 4 s on 4 vCPUs (AMD EPYC).", "BoltzTraP2, band interpolation and search for valleys (32 atoms, 20 bands, 25 irreducible k-points): 2 s on 4 vCPUs (AMD EPYC).", "Together these used 5.0 vCPU-hours."]}}